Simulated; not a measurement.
{"formula": "V2O3F3", "space_group": "P1", "property": "altermagnetism and spin splitting", "method": {"name": "r²SCAN+U (U = 1 eV on V)", "program": "dft", "known_error": "Its classing of a given order agreed with a second analysis for all 137 antiferromagnets in our tests, so it is as sure as the calculated order and structure."}, "notes": ["The remaining notes are on the crystal's structure and ground state.", "r²SCAN+U can choose the wrong magnetic order, or give one to a crystal that really has none.", "A U can give moments to a compound with one d electron that really has none, as it does the metal SrVO₃, and VO₂, whose ions really pair."], "caution": "The crystal's structure or ground state is in some doubt; see the notes after the results.", "values": {"is_altermagnet": false, "largest_spin_moment_within_a_sphere_μB": 0.79}, "structure": {"cell": {"a": 5.112, "b": 5.151, "c": 12.957, "alpha": 89.4, "beta": 89.26, "gamma": 60.25}, "sites": [["V", "1a", 0, 0, 0], ["V", "1a", 0.0303, 0.0216, 0.4881], ["V", "1a", 0.3292, 0.3132, 0.8236], ["V", "1a", 0.3659, 0.3732, 0.3281], ["V", "1a", 0.6517, 0.6842, 0.1527], ["V", "1a", 0.691, 0.619, 0.6607], ["O", "1a", 0.0478, 0.4267, 0.7404], ["O", "1a", 0.1102, 0.2222, 0.4104], ["O", "1a", 0.2647, 0.6493, 0.4095], ["O", "1a", 0.2671, 0.1059, 0.9051], ["O", "1a", 0.3722, 0.764, 0.0749], ["O", "1a", 0.4738, 0.5864, 0.7466], ["O", "1a", 0.5882, 0.4183, 0.2446], ["O", "1a", 0.7791, 0.3351, 0.5827], ["O", "1a", 0.7978, 0.9146, 0.0782], ["F", "1a", 0.021, 0.5672, 0.2464], ["F", "1a", 0.1126, 0.6734, 0.9042], ["F", "1a", 0.3676, 0.9195, 0.5803], ["F", "1a", 0.4407, -0.0047, 0.2493], ["F", "1a", 0.6201, 0.0132, 0.7441], ["F", "1a", 0.6764, 0.0777, 0.4111], ["F", "1a", 0.6854, 0.2639, 0.909], ["F", "1a", 0.9323, 0.7659, 0.578], ["F", "1a", 0.9535, 0.341, 0.0757]], "relaxed_in": "r²SCAN+U (U = 1 eV on V)", "starting_structure": "a calculated one from the Materials Project"}, "ground_state": {"method": "r²SCAN+U", "program": "dft", "energy_above_hull_meV_per_atom": 16, "magnetic_order": "antiferromagnetic"}, "notes_on_the_results": {"notes": ["In the calculated order, spins are parallel out to 3.52 Å, and opposed in all of the V1–V5 pairs at 3.65 Å and in none of the V1–V1 pairs at 5.11 Å. An element's sites are numbered as they come in the structure. The real crystal's pattern can be another.", "It isn't an altermagnet, since a translation takes one spin's atoms to the other's, which makes the two spins' bands the same at every k-point. None of the orders that were searched is one.", "The remaining notes are on the crystal's structure and ground state.", "Another structure of this formula, one built by analogy in space group P-1, is large and not calculated here, and lies about 10 meV per atom below the crystal by learned potentials' estimate. The estimate rests on a structure that a learned potential relaxed, and DFT didn't."]}}